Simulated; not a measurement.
{"formula": "Na2SrNpF8", "space_group": "I-4m2", "property": "relaxed structure and formation energy", "method": {"name": "r²SCAN", "program": "dft", "known_error": "On compounds of Pa to Cm in our tests, with or without rVV10, it missed over 50 measured formation enthalpies by 0.07 to 0.08 eV per atom and 147 volumes by 2.2% on average."}, "notes": ["A learned potential took the relaxation's first steps, and DFT finished it. No distortion of lower symmetry was looked for, except any that an order of spins or orbitals brings, so the crystal may be unstable against one.", "The values with spin–orbit coupling rest on a further run, with no atom moved and the spins started along c. All the others leave it out. With Pa to Cm we haven't tested the coupling's effect on the formation energy against measurement, and it can differ much between functionals and between programs.", "The hull is built from a list of measured and predicted phases of these elements, in the same method. Most of those were relaxed by a learned potential and then loosely by DFT, which in a few left the potential's cell as it was.", "In our tests the cohesive energies of Th to Cm missed by up to 1 eV per atom.", "A label such as Na1 counts that element's sites, in the structure's order.", "The formation energy is relative to bcc Na, fcc Sr (ferromagnetic in r²SCAN, unlike the real metal; the moments lower that metal by about 8 meV per Sr atom), α-Np and F₂ molecules.", "Our list of phases has no other structure of this formula, so none was compared.", "A partly filled 5f shell has several states in r²SCAN, and a calculation can end in one that is up to 0.1 eV per atom above the lowest, with another gap and another ranking of the magnetic orders.", "The moments on neptunium are the spins alone, without the orbital moment, which opposes the spin and is usually as large or larger. The real moments on neptunium, and their order, may be quite different, or they may vanish.", "Neptunium has no stable isotope, so this crystal is radioactive.", "With spin–orbit coupling a gap in r²SCAN is usually too narrow, so it needn't be nearer the real one than the gap without.", "r²SCAN can choose the wrong magnetic order, or give one to a crystal that really has none."], "caution": "Some of these results are doubtful; see the notes after them.", "values": {"formation_energy_eV_per_atom": -3.765, "energy_above_hull_meV_per_atom": 0, "cohesive_energy_eV_per_atom": 5.04, "band_gap_eV": 1.77, "gap_is_direct": false, "least_direct_gap_eV": 1.78, "density_g_per_cm3": 5.05, "volume_Å3_per_atom": 14.32, "magnetic_order": "ferromagnetic", "kind_of_order_is_decided_in_this_method": false, "net_moment_μB_per_formula_unit": 3.0, "formation_energy_with_spin_orbit_eV_per_atom": -3.764, "band_gap_with_spin_orbit_eV": 1.54, "dimensions_of_bonding": 3, "is_polar": false, "nearest_neighbours_Å": {"Np–F": 2.28, "Na–F": 2.45, "Sr–F": 2.47}, "neighbours": {"Na1": "8 F at 2.45 Å [NaF₈ cube]", "Na2": "8 F at 2.45 Å [NaF₈ cube]", "Sr": "8 F at 2.47 Å [SrF₈ cube]", "Np": "8 F at 2.28 Å [NpF₈ cube]", "F": "1 Np at 2.28 Å, 2 Na at 2.45 Å and 1 Sr at 2.47 Å"}, "shortest_distances_of_other_pairs_Å": {"Na–Sr": 3.92, "Na–Np": 3.92, "Na–Na": 3.94, "Sr–Np": 3.94}, "lowest_mixture_of_other_formulas": [{"formula": "Na2NpF6", "space_group": "Immm", "share_of_atoms": 0.75, "formation_energy_eV_per_atom": -3.605, "structure_is_from": "our own calculations"}, {"formula": "SrF2", "space_group": "Fm-3m", "share_of_atoms": 0.25, "formation_energy_eV_per_atom": -4.24, "structure_is_from": "the Materials Project"}], "energy_above_that_mixture_meV_per_atom": -1}, "structure": {"cell": {"a": 5.546, "c": 11.174}, "sites": [["Na", "2a", 0, 0, 0], ["Na", "2c", 0, 0.5, 0.25], ["Sr", "2b", 0, 0, 0.5], ["Np", "2d", 0, 0.5, 0.75], ["F", "16j", 0.2353, 0.2618, 0.8679]], "relaxed_in": "r²SCAN", "before_relaxation": {"source": "a calculated one from the Alexandria database", "space_group": "I-4m2", "cell": {"a": 5.629, "c": 11.29}, "sites": [["Na", "2a", 0, 0, 0], ["Na", "2c", 0, 0.5, 0.25], ["Sr", "2b", 0, 0, 0.5], ["Np", "2d", 0, 0.5, 0.75], ["F", "16j", 0.2341, 0.2647, 0.8676]]}}, "notes_on_the_results": {"notes": ["The lowest orders that were compared lie within 1 meV per magnetic atom of each other, so in this method the crystal would order only below about 10 K, if at all, unless other pairs of spins couple more strongly.", "Through its 8 F, each Na shares edges with 4 Na, 4 Sr and 4 Np. Through its 8 F, Sr shares edges with 8 Na and 4 Np. Through its 8 F, Np shares edges with 8 Na and 4 Sr.", "The magnetic order is undecided, since the lowest states are too close to rank with confidence.", "The band gap is indirect, from the zone-boundary point k = (0.5, 0.5, 0) to the zone-boundary point k = (0.5, 0, 0.5). Both edges of the gap belong to the majority spin. The least direct gap within one spin lies at the zone-boundary point k = (0.5, 0, 0.5). r²SCAN puts the filled 5f levels of neptunium too high and the empty ones too low, so the real gap may be much wider than r²SCAN's, as it was by 1.5 to 2 eV in our tests of three dioxides. Here k is in the reciprocal axes of the conventional cell."]}, "run_times": {"relaxation_and_ground_state": ["The learned potential PET-OMat, first guess at the structure, which DFT may not use (12 atoms): 15 s on 4 vCPUs (Intel Xeon).", "r²SCAN single point, 9 runs: from 15 s (12 atoms, 75 k-points, light settings) to 79 s (12 atoms, 256 k-points, spin-polarised) on 4 vCPUs (Intel Xeon), summing to 6.1 min.", "r²SCAN single point, 2 runs (24 atoms, spin-polarised): 15 s (32 k-points, light settings) and 67 s (128 k-points) on 16 vCPUs (Intel Xeon).", "r²SCAN relaxation (12 atoms, 75 k-points, spin-polarised, 7 steps): 2.9 min on 4 vCPUs (Intel Xeon).", "r²SCAN single point with band energies, 2 runs (12 atoms, 256 k-points, spin-polarised): 11 s (bands at 26 k-points) and 25 s (bands at 38 k-points) on 16 vCPUs.", "r²SCAN single point with band energies (12 atoms, 32 k-points, bands at 10 k-points, spin-polarised): 34 s on 4 vCPUs (Intel Xeon).", "r²SCAN+SOC single point with band energies (12 atoms, 32 k-points, bands at 10 k-points): 2.2 min on 4 vCPUs (Intel Xeon).", "r²SCAN+SOC single point with band energies (12 atoms, 32 k-points, with a search for the band edges over many further k-points): 2.5 min on 16 vCPUs (Intel Xeon).", "Together these used 2.0 vCPU-hours."]}}